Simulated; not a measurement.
{"formula": "Pr5Sn3", "space_group": "P6_3/mcm", "property": "Mössbauer parameters", "of": {"nucleus": "119Sn"}, "method": {"name": "r²SCAN", "program": "our DFT code", "known_error": "In our tests its isomer shifts missed 27 measured ones by 0.12 mm/s on average, and its splittings were typically a quarter off, and too large for tin(II)."}, "notes": ["The parameters are for atoms at rest. Velocities are for the γ ray of 23.87 keV. The splitting has the sign of eQVzz, for the excited level's tabulated quadrupole moment Q of −132 mb (Stone, IAEA, INDC(NDS)-0833, 2021).", "The hyperfine field rests on the calculated magnetic order, leaves out its orbital and dipolar parts, and isn't given as a value. At Sb in Pd₂MnSb it was 15% too large (Phys. Rev. C 13, OSTI 7362589).", "The isomer shift is against CaSnO₃ or SnO₂, from the density at the nucleus by a straight line that is fitted to the measured shifts of 27 sites. How well it ranks similar crystals hasn't been tested. Any hyperfine field from the 4f moments of Pr is left out.", "Spin–orbit coupling is left out, which can move the gradients at and beside Sn. In our tests it moved some heavy elements' by next to nothing, and Bi's in Bi₂Se₃ by over half.", "The gradients are those of the magnetic state, whose order, uneven filling of the orbitals or slight distortion can give a site a gradient or an asymmetry that the structure's symmetry forbids.", "The remaining notes are on the crystal's structure and ground state.", "Pr is calculated as trivalent, with its 4f electrons held in the core, so their moment and levels are left out. Its PAW file is pslibrary's, regenerated with an added f projector that was set by agreement with VASP.", "The ground state's values with spin–orbit coupling are our DFT code's without it, plus the changes that VASP finds in r²SCAN, since our DFT code can't add it with our PAW files that hold 4f electrons in the core."], "caution": "The crystal's structure or ground state is in some doubt; see the notes after the results.", "structure": {"cell": {"a": 9.372, "c": 6.945}, "sites": [["Pr", "4d", "1/3", "2/3", 0], ["Pr", "6g", 0.2432, 0, 0.25], ["Sn", "6g", 0.6067, 0, 0.25]], "relaxed_in": "r²SCAN", "starting_structure": "a calculated one from the Materials Project"}, "values": {"sites": {"Sn": {"isomer_shift_mm_per_s": 1.88, "quadrupole_splitting_mm_per_s": -0.94, "Vzz_1e21_V_per_m2": 11.4, "asymmetry": 0.11, "Vzz_axis": "along c", "contact_hyperfine_field_T": null}}}, "ground_state": {"method": "r²SCAN", "program": "our DFT code", "energy_above_hull_meV_per_atom": 0, "magnetic_order_without_4f_moments": "ferromagnetic", "kind_of_order_is_decided_in_this_method": false}, "notes_on_the_results": {"notes": ["At Sn the calculation gives a contact hyperfine field of −3.4 T, counted as positive along the crystal's net spin moment.", "By Löwdin's projections, Sn's valence shell holds 1.41 s and 3.24 p electrons, of which the p orbital along the axis of Vzz holds 1.03 electrons, and the two across it 1.11 each on average. These counts move charge from anions to cations, so they compare only between sites with like neighbours, and to about 0.03 electron. In our tests an imbalance of under 0.2 electron followed the gradient poorly. In a few test crystals an s electron was worth about +3.6 mm/s of shift, and a p electron −0.4.", "The remaining notes are on the crystal's structure and ground state.", "DFT often gives a metal weak moments, outside its 4f shells, that the real one lacks, so this one's may not be real."]}, "run_times": {"this_property": ["Our DFT code, r²SCAN single point with electric field gradients, 2 runs (16 atoms, spin-polarised): 51 s (189 k-points) and 88 s (441 k-points) on 16 vCPUs (AMD EPYC).", "Our DFT code, r²SCAN single point (16 atoms, 189 k-points, spin-polarised): 69 s on 16 vCPUs (AMD EPYC).", "Together these used 55 vCPU-minutes."]}}